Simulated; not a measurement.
{"stack_from_the_bottom_up": "RuAl(110) | about 7.5 Cl atoms per nm² | RuAl(110)", "subject": "The electrical resistance and the adhesion of a join that holds foreign atoms, such as an etch, a precursor or the air leaves, as at the floor of a via in a chip's wiring.", "series": ["Conductors on both sides of about 7.5 Cl atoms per nm² (what changes is the conductor)", "RuAl(110) | about 7.5 Cl atoms per nm² | another conductor (what changes is that conductor, and with it the match of the lattices)", "Cl between two crystals of RuAl(110) (what changes is its amount)", "About 7.5 foreign atoms per nm² between two crystals of RuAl(110) (what changes is their element)"], "method": {"structure": "Plane-wave PAW r²SCAN in our DFT code, at 0 K, with a smooth cutoff centred on 450 eV and no spin–orbit coupling. The slab has 105 atoms and 63 Å², with vacuum beyond it and a dipole correction. Its crystals share one plane lattice, at which each bulk was relaxed along the normal. Each lead's outer planes keep that bulk's spacing, and the upper ones move as one block. The rest was relaxed with 12 k-points in the plane and 0.2 eV of Gaussian smearing, without spin.", "search": "The learned potentials PET-MAD-XS and PET-MAD proposed forms, in 720 relaxations and short anneals. Those varied each crystal's translation and twin, the foreign atoms' places, those of a compound's unlike atoms, and the number of each lead's atoms at its face (by whole formula units), which come from or go to its bulk. 4 of 4 independent searches ended within 0.01 J/m² of PET-MAD's lowest. r²SCAN relaxed 14 forms, and the lowest that kept both leads' crystals whole is given, whose start PET-MAD had put 0.03 J/m² over its own. The faces, their orientation and the repeat were chosen, and the foreign atoms were kept at the join and from forming a gas's molecules, so their loss wasn't tried.", "resistance": "Landauer transmission at zero bias between two semi-infinite perfect crystals, from plane-wave PAW DFT in our DFT code, in r²SCAN, PBEsol and LAK (the meta-GGA of Lebeda, Aschebrock and Kümmel), all on one structure. The junction's potential comes from a slab of 205 atoms, with about 15 Å or more of each crystal, k-points that span 38 Å or more, a Gaussian smearing of 0.1 eV and no search for lower electronic states. Each crystal's potential comes from a bulk run of its own. The plane waves fade out smoothly around 450 eV in r²SCAN, 390 eV in PBEsol and 570 eV in LAK. The conductance per area, G, is averaged over the electrons' energies at 300 K, with the atoms at rest, and is summed over 86 inequivalent k-points in r²SCAN, on a fixed mesh of 14×12. With G₁ and G₂ the perfect crystals' ballistic conductances, the specific resistance is 1/G − (1/G₁ + 1/G₂)/2, a formula that takes the arriving electrons' directions to be randomised. 1 fΩ m² is 10⁻¹⁵ Ω m².", "adhesion": "The work of separation is the least that was found for a cut at the join, with the foreign atoms free to take any place on either face, so a fast crack may need more. The leads' atoms only relax after each such move, though that can rebuild a face. None comes from or goes to the bulk on parting, so the faces keep any vacancies of the join. The potentials relaxed 813 partings, and r²SCAN their best 6. Those came from two independent searches, whose works agreed within 0.01 J/m². They tried other places for the foreign atoms only in cuts that ran among them or within about a plane of the nearest, though then from any depth, and only relaxed the other cuts. Each half keeps the stack's plane lattice, and was shaken and relaxed by r²SCAN, with no other search for reconstructions. The energies are single points with 26 k-points and 0.15 eV of smearing, extrapolated to none, each with a search for lower electronic states, which tries other magnetic orders in r²SCAN only. PBEsol and RPBE use r²SCAN's structures, scaled evenly to their own mean volume of the two leads."}, "checks_and_errors": {"resistance": "This method missed its lab check. On sharp joins of 27 pairs of elemental metals, the main method differed from the resistances measured in cold, mostly sputtered multilayers by a factor of 1.8 on average, with 16 too high, and several off by over threefold. A magnet counted by a quarter of the sum of its two spins' resistances. Without the 4 pairs that mix most in those samples the mean factor was 1.6. Where two pairs' measurements differ by over 75%, it ordered them rightly 83% of the time. Through a layer of h-BN it was many orders of magnitude under the one measurement, whose transferred sheet may not have been in clean contact. We found no usable measurement for a conducting liner, a residue or a compound's join. As a second code, SIESTA with TBtrans repeated 88 of our smaller junctions in PBEsol, on the same structures and by the same formula. Of those, 53 had a liner or residue, and 81 were drawn at random. It gave no result on 2 more. It hadn't finished 2 more. Our DFT code's whole resistance differed from SIESTA's by a median 1.9%, and by at most 17%.", "adhesion": "Works of adhesion missed our lab check, on 12 similar pairs, nearly all with Cu. Clean cells at 0 K differed from the measurements, most of which were made hot, by 99% of their size on average (10 too high).", "our_tests_of_these_stacks": "In 12 stacks, longer leads with refined k-points moved the resistance by under 4%, but by 9% through graphene. In eight, denser k-points moved the work by under 1%. The structure is far less sure. Nearly tied forms have differed twofold in resistance. In ten such joins a repeat of 1.6 to 2 times the area, with nearly the same amount, changed the resistance by a median 11% and by up to 33%. It changed the work by a median 11% and by up to 43%, except that the weakest join's doubled. Those changes include any misses of the searches. In 12 drawn at random, a search of twice the effort from another seed ended over 0.01 J/m² lower twice and higher twice, by up to 0.09 J/m² (about 4% of a typical work). ", "limits": "A join with foreign atoms is in the lowest form that was found with the conductors' faces free to rearrange, and not as a process would leave it. Leads of one conductor are aligned or twinned, so their clean join has no ordinary grain boundary and little or no resistance, whereas two conductors' has its own. The repeat is too small for wide islands. Semilocal functionals can make an oxide or a halide conduct too well."}, "layers_in_r²SCAN": {"lower RuAl": {"crystal": "CsCl type", "surface_cells": 5, "principal_strains_in_the_plane_percent": [0.0, 0.0], "strain_along_the_normal_percent": 0.0}, "Cl": {"atoms": {"Cl": 5}, "atoms_per_nm2": 7.9, "range_of_their_heights_A": 0.75}, "upper RuAl": {"crystal": "CsCl type", "surface_cells": 5, "principal_strains_in_the_plane_percent": [0.0, 0.0], "strain_along_the_normal_percent": 0.0, "least_angle_between_its_closest_rows_and_those_of_the_crystal_below_deg": 0}, "the_conductor's_atoms_at_the_join_beyond_two_perfect_faces": 0}, "resistance": {"by_method": {"r²SCAN": {"specific_resistance_fOhm_m2": 3.86, "conductance_per_fOhm_m2": 0.2174, "perfect_crystal's_ballistic_conductance_per_fOhm_m2": 1.36, "percent_of_channels_reflected": 84.0, "change_in_the_resistance_on_every_other_k_point_percent": -1.1}, "PBEsol": {"specific_resistance_fOhm_m2": 3.13, "conductance_per_fOhm_m2": 0.2589, "perfect_crystal's_ballistic_conductance_per_fOhm_m2": 1.36, "percent_of_channels_reflected": 81.0, "change_in_the_resistance_on_every_other_k_point_percent": -0.1}, "LAK": {"specific_resistance_fOhm_m2": 4.85, "conductance_per_fOhm_m2": 0.1791, "perfect_crystal's_ballistic_conductance_per_fOhm_m2": 1.35, "percent_of_channels_reflected": 86.8, "change_in_the_resistance_on_every_other_k_point_percent": -1.2}}, "range_across_methods_as_percent_of_their_mean": 43.5, "what_it_adds_to_a_via_of_10_by_10_nm_in_r²SCAN_ohm": 38.6}, "adhesion": {"the weakest cut": {"work_of_separation_J_m2": {"r²SCAN": 0.38, "PBEsol": 0.5, "RPBE": 0.0}, "Cl_atoms_on_each_half": {"lower": 3, "upper": 2}, "outer_layers_of_each_relaxed_half_ending_at_its_face": {"lower": "5 Al + 5 Ru / 5 Al + 5 Ru / 3 Cl", "upper": "5 Al + 5 Ru / 5 Al + 5 Ru / 2 Cl"}, "work_functions_of_the_parted_faces_in_r²SCAN_eV": {"lower half": 4.98, "upper half": 4.88}}}, "other_low_forms": [{"r²SCAN_energy_over_the_given_form_J_m2": 0.08, "r²SCAN_specific_resistance_fOhm_m2": 2.48, "spin": "Unlike the given form's, its transmission has moments of up to 0.3 μB."}, {"r²SCAN_energy_over_the_given_form_J_m2": 0.08, "r²SCAN_specific_resistance_fOhm_m2": 2.47, "spin": "Unlike the given form's, its transmission has moments of up to 0.3 μB."}], "with_copper_for_comparison": {"Cu(111) | about 7.5 Cl atoms per nm² | Cu(111)": {"specific_resistance_fOhm_m2": {"r²SCAN": 3.69, "PBEsol": 2.92, "LAK": 4.34}, "work_of_separation_J_m2": {"r²SCAN": 0.26, "PBEsol": 0.26}}}, "bonds_and_charges_in_r²SCAN": {"Cl": {"its_atoms": {"Cl": {"atoms": 5, "mean_bader_charge_e": -0.64, "mean_hirshfeld_moment_muB": 0.0}}, "their_neighbours": {"Cl-Al": {"shortest_A": 2.45, "within_2.68_A": {"for_each_atom": 0.8, "mean_A": 2.51}}, "Cl-Cl": {"shortest_A": 3.23}, "Cl-Ru": {"shortest_A": 2.4, "within_2.96_A": {"for_each_atom": 2.8, "mean_A": 2.51}}}, "the_leads'_atoms_that_it_touches_beyond_that_range": {"Al": {"atoms": 4, "mean_bader_charge_e": 2.01, "mean_hirshfeld_moment_muB": 0.0}, "Ru": {"atoms": 10, "mean_bader_charge_e": -1.53, "mean_hirshfeld_moment_muB": 0.02}}}, "the leads' deeper relaxed planes": {"lower RuAl": {"Al": {"atoms": 10, "mean_bader_charge_e": 2.13, "mean_hirshfeld_moment_muB": 0.0}, "Ru": {"atoms": 10, "mean_bader_charge_e": -2.17, "mean_hirshfeld_moment_muB": 0.0}}, "upper RuAl": {"Ru": {"atoms": 10, "mean_bader_charge_e": -2.14, "mean_hirshfeld_moment_muB": -0.01}, "Al": {"atoms": 10, "mean_bader_charge_e": 2.13, "mean_hirshfeld_moment_muB": 0.0}}}, "net_bader_charge_e_per_nm2": {"Cl": -5.1}}, "notes": ["From the bottom up, the repeat's layers of atoms around the Cl are 5 Al + 5 Ru / 5 Al + 5 Ru / 5 Cl (over 0.7 Å) / 5 Al + 5 Ru / 5 Al + 5 Ru, with 2.1, 2.2, 2.4 and 2.1 Å between their mean heights. One plane there is crossed by no bond of under 2.97 Å between the leads' atoms.", "A small or negative work, as in RPBE, is unsure, since these methods have no long-range dispersion and only r²SCAN relaxed the gap.", "r²SCAN found moments of up to 0.4 μB in the stack, 0.5 μB in the lower half and 0.4 μB in the upper half, counting the slab's far faces. The other methods' single points lost them, so those moments may be an artefact of r²SCAN."], "structure": {"about": "The relaxed slab. Its first 20 atoms and its next 20 are perfect crystal, which the lower and the upper lead continue.", "cell_A": [[7.3069, 0.0, 0.0], [2.4356, 8.6113, 0.0], [0.0, 0.0, 35.0]], "atoms_A": [["Al", 7.307, 2.583, 8.609], ["Al", 2.436, 6.028, 8.609], ["Al", 2.436, 0.861, 8.609], ["Al", 4.871, 4.306, 8.609], ["Al", 7.307, 7.75, 8.609], ["Ru", 4.871, 1.722, 8.609], ["Ru", 7.307, 5.167, 8.609], ["Ru", 0.0, 0.0, 8.609], ["Ru", 2.436, 3.445, 8.609], ["Ru", 4.871, 6.889, 8.609], ["Al", 6.089, 0.861, 6.5], ["Al", 1.218, 4.306, 6.5], ["Al", 3.653, 7.75, 6.5], ["Al", 3.653, 2.583, 6.5], ["Al", 6.089, 6.028, 6.5], ["Ru", 3.653, 0.0, 6.5], ["Ru", 6.089, 3.445, 6.5], ["Ru", 8.525, 6.889, 6.5], ["Ru", 1.218, 1.722, 6.5], ["Ru", 3.653, 5.167, 6.5], ["Ru", 3.656, 7.753, 25.803], ["Ru", 1.22, 4.309, 25.803], ["Ru", 6.091, 0.864, 25.803], ["Ru", 6.091, 6.031, 25.803], ["Ru", 3.656, 2.587, 25.803], ["Al", 8.527, 6.892, 25.803], ["Al", 6.091, 3.448, 25.803], ["Al", 3.656, 0.003, 25.803], ["Al", 3.656, 5.17, 25.803], ["Al", 1.22, 1.725, 25.803], ["Ru", 2.438, 6.031, 27.913], ["Ru", 7.309, 2.587, 27.913], ["Ru", 7.309, 7.753, 27.913], ["Ru", 4.874, 4.309, 27.913], ["Ru", 2.438, 0.864, 27.913], ["Al", 7.309, 5.17, 27.913], ["Al", 4.874, 1.725, 27.913], ["Al", 4.874, 6.892, 27.913], ["Al", 2.438, 3.448, 27.913], ["Al", 0.002, 0.003, 27.913], ["Al", 3.612, 7.705, 14.791], ["Al", 3.606, 2.663, 14.758], ["Al", 6.089, 6.028, 14.825], ["Al", 6.136, 0.782, 14.758], ["Al", 1.259, 4.351, 14.791], ["Ru", 8.508, 6.883, 14.996], ["Ru", 1.218, 1.722, 15.118], ["Ru", 3.671, 5.173, 14.996], ["Ru", 3.615, 0.055, 14.979], ["Ru", 6.128, 3.39, 14.978], ["Al", 2.436, 6.028, 12.839], ["Al", 2.432, 0.868, 12.864], ["Al", 4.883, 4.308, 12.853], ["Al", 7.295, 7.748, 12.853], ["Al", 7.311, 2.576, 12.863], ["Ru", 7.304, 5.164, 12.8], ["Ru", 2.45, 8.601, 12.762], ["Ru", 2.422, 3.454, 12.762], ["Ru", 4.874, 6.892, 12.8], ["Ru", 4.871, 1.722, 12.813], ["Al", 8.515, 4.316, 10.688], ["Al", 3.663, 7.74, 10.688], ["Al", 3.659, 2.58, 10.693], ["Al", 6.089, 6.028, 10.699], ["Al", 6.083, 0.865, 10.693], ["Ru", 6.092, 3.441, 10.721], ["Ru", 8.525, 6.895, 10.717], ["Ru", 1.218, 1.722, 10.721], ["Ru", 3.653, 5.161, 10.717], ["Ru", 3.65, 0.004, 10.721], ["Ru", 4.796, 4.365, 19.483], ["Ru", 2.445, 0.843, 19.392], ["Ru", 2.438, 6.031, 19.19], ["Ru", 7.302, 2.608, 19.391], ["Ru", 7.387, 7.698, 19.483], ["Al", 2.399, 3.405, 19.619], ["Al", 0.041, 0.046, 19.62], ["Al", 7.251, 5.13, 19.63], ["Al", 4.874, 1.725, 19.556], ["Al", 4.931, 6.932, 19.63], ["Ru", 3.657, 2.586, 21.626], ["Ru", 3.655, 7.748, 21.626], ["Ru", 1.22, 4.314, 21.626], ["Ru", 6.09, 0.865, 21.626], ["Ru", 6.091, 6.031, 21.663], ["Al", 1.22, 1.725, 21.542], ["Al", 8.541, 6.883, 21.566], ["Al", 6.092, 3.433, 21.556], ["Al", 3.655, 0.018, 21.556], ["Al", 3.641, 5.179, 21.566], ["Ru", 2.436, 0.861, 23.693], ["Ru", 2.438, 6.031, 23.693], ["Ru", 7.311, 2.59, 23.693], ["Ru", 7.31, 7.754, 23.698], ["Ru", 4.873, 4.308, 23.698], ["Al", 0.001, 0.006, 23.717], ["Al", 7.315, 5.167, 23.729], ["Al", 4.874, 1.725, 23.718], ["Al", 4.867, 6.895, 23.729], ["Al", 2.44, 3.444, 23.717], ["Cl", 8.376, 6.968, 17.387], ["Cl", 2.032, 0.208, 16.941], ["Cl", 7.71, 3.236, 16.942], ["Cl", 4.871, 1.721, 16.638], ["Cl", 3.803, 5.087, 17.387]]}, "run_times": ["r²SCAN relaxation of a bulk crystal, in our DFT code (2 atoms): 8 s on 16 vCPUs (AMD EPYC).", "r²SCAN relaxation of the bulk crystals on their common plane lattice, in our DFT code (2 atoms): 12 s on 16 vCPUs (AMD EPYC).", "search for the stack's forms with the learned potentials PET-MAD-XS and PET-MAD, 4 runs (105 atoms): 752 to 930 s each on 16 vCPUs (AMD EPYC).", "r²SCAN relaxation of the stack, in our DFT code, 14 runs (103 to 109 atoms): 11 to 20 s each on one H200.", "r²SCAN single point of a strained bulk crystal, in our DFT code (2 atoms): 20 s on 16 vCPUs (AMD EPYC).", "r²SCAN single point, in our DFT code, 6 runs (52 to 105 atoms): 33 to 81 s each on one H200.", "search for the weakest cut with the learned potentials PET-MAD-XS and PET-MAD, 2 runs (105 atoms): 103 to 208 s each on 16 vCPUs (AMD EPYC).", "r²SCAN relaxation of one of the parted halves, in our DFT code, 13 runs (51 to 54 atoms): 8 to 13 s each on one H200.", "PBEsol relaxation of a bulk crystal, in our DFT code (2 atoms): 9 s on 16 vCPUs (AMD EPYC).", "PBEsol single point, in our DFT code, 3 runs (52 to 105 atoms): 13 to 17 s each on one H200.", "RPBE relaxation of a bulk crystal, in our DFT code (2 atoms): 11 s on 16 vCPUs (AMD EPYC).", "RPBE single point, in our DFT code, 3 runs (52 to 105 atoms): 11 to 17 s each on one H200.", "r²SCAN transmission in our DFT code, 3 runs (205 atoms): 62 to 162 s each on one H200.", "PBEsol transmission in our DFT code (205 atoms): 52 s on one H200.", "LAK transmission in our DFT code (205 atoms): 77 s on one H200."]}